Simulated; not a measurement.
{"formula": "Ag2NiCr2S6", "space_group": "C2/m", "property": "refractive index and optical absorption", "method": {"name": "r²SCAN by independent particles, moved to HSE06's gap, without excitons, local fields, phonons or spin–orbit coupling", "program": "dft", "known_error": "We have no test on magnets, and in our tests on 54 other crystals with direct gaps over 1.2 eV, it missed the refractive index measured below the gap by 3% on average."}, "notes": ["In a magnet one shift for all transitions is crude, and those within an ion's own shell, which colour many such crystals, are missing.", "HSE06 can open a false gap in a magnetic chalcogenide, pnictide or intermetallic compound of V, Cr, Fe, Co or Ni that is really a metal, or make a real gap far too wide: in one of our tests three times the measured one.", "The onsets share the error of HSE06's gap. In our tests on 44 magnetic insulators of 3d metals, HSE06 missed the measured gap, mostly an edge of absorption, by 0.7 eV on average, and was usually too wide.", "The remaining notes are on the crystal's structure and ground state.", "r²SCAN can choose the wrong magnetic order, or give one to a crystal that really has none."], "caution": "The crystal's structure or ground state is in some doubt; see the notes after the results.", "structure": {"cell": {"a": 5.995, "b": 10.191, "c": 7.076, "beta": 95.77}, "sites": [["Ag", "4g", 0, 0.1499, 0], ["Ni", "2c", 0, 0, 0.5], ["Cr", "4h", 0, 0.3432, 0.5], ["S", "4i", 0.3356, 0, 0.6894], ["S", "8j", 0.1386, 0.1619, 0.3258]], "relaxed_in": "r²SCAN", "starting_structure": "a calculated one from the Alexandria database"}, "values": {"refractive_index_at_long_wavelengths": 3.19, "electronic_permittivity": 10.2, "refractive_index_at_589_nm": 3.73, "refractive_index_at_589_nm_by_polarisation": {"along c": 3.32, "along b": 3.51, "perpendicular to the bc plane": 4.31}, "birefringence_at_long_wavelengths": 0.363, "birefringence_at_589_nm": 0.996, "abbe_number": null, "onset_of_direct_absorption_at_1_per_μm_eV": 1.36, "onset_above_band_gap_eV": 0.22, "onset_of_direct_absorption_at_10_per_μm_eV": 1.53, "direct_absorption_at_589_nm_per_μm": 18, "efficiency_of_an_ideal_solar_cell_0.5_μm_thick_by_direct_absorption_percent": 26.6}, "ground_state": {"method": "r²SCAN", "program": "dft", "energy_above_hull_meV_per_atom": 65, "magnetic_order": "antiferromagnetic"}, "notes_on_the_results": {"notes": ["Every transition is moved up by 0.53 eV, which makes the least direct gap 1.28 eV, as in HSE06. The band gap in HSE06 is 1.13 eV, and without phonons nothing is absorbed between the two.", "The transition across r²SCAN's least direct gap is forbidden or nearly so: its Kane energy 2|p|²/m is under 0.01 eV. The first transition at that point whose mean Kane energy is 1 eV or more lies 2.09 eV higher.", "The polarisations' onsets lie close together: their spread, from where one reaches 1 per μm to where all do, is 0.04 eV.", "Up to 8 eV, the mean ε₂, smoothed by 0.1 eV, has peaks of 7.5 at 2.2 eV and 9.4 at 3.4 eV.", "Light of 589 nm lies above the direct gap, so the index there is the real part of a complex one, which we haven't tested and which can change fast with the wavelength. The mean index doesn't rise from 656 nm to 486, where it is 3.46 and 3.37, so it has no Abbe number.", "Sunlight (AM1.5G) offers 43.3 mA/cm² above the band gap of 1.13 eV, of which a film 500 nm thick on a mirror, with no reflection at its front, absorbs 34.7 by direct transitions. With only the radiative loss of a perfect absorber with that gap, a film's efficiency would be 26.6%.", "The remaining notes are on the crystal's structure and ground state.", "Without a U, the gap in r²SCAN of a compound with moments on an open d shell can be several times too narrow."]}, "run_times": {"this_property": ["HSE06 single point with band energies (22 atoms, 24 k-points, bands at 6 k-points, spin-polarised): 1.7 min on 16 vCPUs (AMD EPYC).", "r²SCAN single point with independent-particle optics (22 atoms, 96 k-points, 234 bands, k·p interpolation between the k-points, spin-polarised): 2.1 min on 16 vCPUs (AMD EPYC).", "r²SCAN single point with independent-particle optics (22 atoms, 96 k-points, 1 k-point for the optics, 61 empty bands, spin-polarised): 74 s on 16 vCPUs (AMD EPYC).", "Together these used 80 vCPU-minutes."]}}